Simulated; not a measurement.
{"film": "amorphous In–Ga oxide (In:Ga = 1:5)", "defect": "one added H", "series": "Added H atoms in amorphous In–Ga oxide (In:Ga = 1:5), from site to site", "method": "Plane-wave PAW DFT in our DFT code, at the one k-point (¼, ¼, ¼) and at the film's own fixed lattice. r²SCAN found the structures, with the middle of a smooth cutoff at 330 eV in the searches and then at 540 eV. HSE06, DD-PBE0 and HISS are single points at those structures, at 510 eV. DD-PBE0 has 1/ε∞ = 0.298 of exact exchange, by the film's calculated ε∞, and HISS is a double range-separated hybrid. An even number of electrons was relaxed without spin, and then tested for a lower magnetic state in r²SCAN, but in the hybrids only at saddles with a narrow gap. \"HSE06, relaxed\" is no single point, but has each structure converged again in HSE06. At each charge DFT relaxed starting structures about the site, and for a full shell that stayed there a learned potential proposed more. The lowest form at the site was taken, which needn't be the lowest in the cell. Where hops were searched, it then settled, step by step, into any lower minimum that it reaches with its electrons kept, either over less than 0.2 eV or, if that minimum is no hop away, by a way no higher than its lowest hop. Values are for the settled form unless they say otherwise. H was searched throughout one sphere, of radius 3.5 Å about an O, so its forms lie at different places. At +1 it's a hydroxyl. At −1 it was searched as H⁻ on metal, and separately as a hydroxyl beside two electrons that metals trap within 4.2 Å of the H, and a level takes the lower of those in each method unless it says otherwise. That second search mostly began by drawing two metals together as the O between them made way. It had no learned potential, hops or settling, so how fast its form arises is unknown, and charge 0 wasn't started from it. A formation energy has the Fermi level at the conduction edge, counts O from ½O₂ and H from ½H₂ at rest, and has Kumagai and Oba's correction for a charge's images. A level (q/q′) is the Fermi level at which those charges tie. Levels are counted from the same method's conduction edge in the perfect cell, with its atoms at rest, so a negative one is in the gap and a positive one in the band. That edge is at Γ, from a 2×2×2 mesh. Electrons that spread over more than a quarter of the atoms are the band's, and give no value. Atoms' shares and charges, lengths and harmonic wavenumbers are r²SCAN's. A free energy adds the ideal gas and three modes for each atom that comes or goes, and no other change in the film's vibrations or edges. To see whether the glass itself had relaxed, each full shell's form was undone, with any missing O put back in the best of up to 25 holes. A form one hop away wasn't, and may include such a gain. It's the end of one of the lowest few hops, and others may end lower. In, Ga and Zn count as bonded to O within 2.65, 2.35 and 2.5 Å, and to H within 2.45, 2.2 and 2.25. A bond to O is broken or made if it passes that by 0.15 Å on both sides. Coordinates are in Å from the O, the vacant site, the H or the middle of two H.", "film's_making": "The film is modelled by 8 cubic, periodic and stoichiometric cells of 180 atoms, with no surface and no hydrogen of their own. A learned potential cooled each from a melt, at 10 K/ps from 1,900 to 700 K, at no pressure. r²SCAN relaxed the cells to zero pressure, though a cube keeps a shear stress of about 1 GPa, and aged them: it put a vacancy (neutral, and +2) or a proton at each O, or a hydride beside each metal atom, relaxed, undid that and relaxed again, and kept any form that was over 0.04 eV lower with no O–O or metal–metal bond. A wider search can still find lower ones. A sputtered or ALD film isn't made so, and its structure may differ.", "known_errors": "At 34 sites r²SCAN's search was repeated with twice the effort and another seed. Of their 60 forms, 49 kept their energy within 0.05 eV. Seven came out lower, by up to 0.4 eV (about 30% of r²SCAN's gap), and four higher, by up to 0.75. Forms in five compositions were relaxed again in cells eight times as large, in r²SCAN at the lower cutoff and with no new search. Some bare vacancies then gave their electrons to the band, and fell by 0.4 to 1.5 eV (30% of r²SCAN's gap or more), so the small cell can hold forms that a film wouldn't. They were all three neutral ones whose filled level lay within 0.3 eV of the conduction edge, three of 13 from there to 0.7, and seven of nine at +1 within 0.6, but none of 13 deeper forms. With electrons kept at the defect, 39 levels moved by 0.05 eV (root mean square; 4% of that gap), and 81 formation energies by 0.06, but 20 others, in which more than five atoms move over 0.5 Å, by 0.18 (15%). At the same structures, 16 r²SCAN levels differed in VASP by 0.04 eV, and 40 formation energies by 0.07 (root mean squares; 3 and 5% of the gap). From each method's conduction edge, 29 levels lay on average 0.57 eV higher in r²SCAN than in the RPA with G₀W₀'s edge, and 0.40 higher in HSE06 (19 and 14% of G₀W₀'s gap). DD-PBE0's and HISS's differed from the RPA's by 2 and 5% of it (root mean squares), though their gaps are 17% wider. Those tests were made before the hydroxyl was searched at −1. With about twice the starts its energy stayed within 0.05 eV at 17 of 24 sites, fell at six, by up to 0.3 eV (about 25% of r²SCAN's gap), and rose at one, by 0.4. A site then also starts from the whole cell's other minima, which lowered about one in eight, by a median of 0.3 eV and up to 1.2. Others may be missed by as much. In cells eight times as large, 20 forms with two electrons trapped beside one H were relaxed again too. Five of the nine whose filled level lay over r²SCAN's conduction edge or within 0.3 eV of it gave them to the band, but none of 11 deeper ones. With their electrons kept, their levels moved by 0.05 eV (root mean square; 3% of r²SCAN's gap). With the hydroxyl, 13 r²SCAN levels differed in VASP by 0.02 eV (2% of the gap), and 11 lay on average 0.57 eV over the RPA's, HSE06's 0.36 over, DD-PBE0's 0.04 under and HISS's 0.06 over (19, 12, 1 and 2% of G₀W₀'s gap). The correction for images puts its whole charge at the H, which by a model of two point charges lowers its level by about 0.02 eV.", "lab_check": "We found no measured thermodynamic level or formation energy of this defect in an amorphous film, so those and their trends with composition are unchecked. r²SCAN and HSE06 make H a shallow donor in crystalline ZnO, In₂O₃ and β-Ga₂O₃, as H or muonium is observed to be, while DD-PBE0 and HISS put its (+1/−1) level 0.3 eV under β-Ga₂O₃'s conduction edge. In dense amorphous InGaZnO₄ each method makes the lowest H⁺ stabler than the lowest H⁻ up to the conduction edge, in all eight cells, and in HSE06 no neutral atom was stable at any of 58 sites, as measured carriers and muons imply. A hydroxyl beside two trapped electrons, which was searched after that check, is stabler than the cell's lowest H⁺ at the edge in one of them in DD-PBE0 and HISS, and in none in r²SCAN or HSE06. With no bar set, H⁻'s filled level there (at the 50 or so sites where it stood out from the valence band) was on average 27% shallower in HSE06 than a measured state that grows with H but may be OH's, and 3 to 6% deeper in HISS and DD-PBE0. Five of hydrogen's harmonic wavenumbers in crystalline ZnO and In₂O₃ were 5.3% from measured ones in r²SCAN (root mean square, with the stretches' anharmonicity taken out), which just misses our bar of 5%. HSE06's gap of amorphous InGaZnO₄ is 21% under measured ones, and DD-PBE0's and HISS's are 8 to 9% over.", "cell": {"atoms": "In12 Ga60 O108", "side_Å": 13.13, "film's_density_g/cm³": 5.5}, "site": "cell 6, site 101, an O that was chosen at random, apart from its cell's others", "cell's_gap_eV": {"r²SCAN": 1.68, "HSE06": 2.79, "DD-PBE0": 3.98, "HISS": 3.78, "HSE06, relaxed": 2.84}, "calculated_static_permittivity_in_the_correction": 11.8, "charges": [{"charge": "+1", "starting_structures": "58, of which 12 went to another place or bonding", "hydrogen_is": "a hydroxyl", "hydrogen": [{"nearest_O_Å": 1.017, "next_O_Å": 1.59, "between_those_O_Å": 2.6, "nearest_O's_metals": "Ga at 1.89 Å (4 O), Ga at 1.89 Å (4 O)", "Bader_charge_e": 0.65}], "from_the_chosen_site_Å": 2.6, "film's_change": {"furthest_move": "O by 0.42 Å"}, "atoms_within_3.5_Å_xyz": "H 0.00 0.00 0.00; O 0.80 0.16 0.61; O -1.15 -0.19 -1.08; Ga 2.05 -1.11 -0.02; Ga 0.97 1.98 1.10; Ga -1.73 1.68 -1.03; O 1.35 -1.58 -1.65; O -0.43 2.68 0.12; O -2.65 0.89 0.55; Ga -2.82 -0.90 -0.27; Ga -1.19 -0.37 -2.97; O -0.56 -3.14 1.21", "H's_wavenumbers_cm⁻¹": [2726, 1339, 943], "formation_energy_eV": {"r²SCAN": -0.95, "HSE06": -0.72, "DD-PBE0": -0.24, "HISS": -0.36, "HSE06, relaxed": -0.69}, "of_which_the_images'_correction_in_r²SCAN_eV": 0.14, "to_add_for_a_free_energy_eV": {"for its H, against 0.05 bar of H₂": {"250 °C": 0.55}}}, {"charge": "0", "searched_without": "any start from the hydroxyl beside trapped electrons, which with one electron may be a form too, and the lowest", "starting_structures": "2, of which 2 gave electrons to the conduction band", "no_form": "r²SCAN found none here, and the hybrids weren't tried."}, {"charge": "−1", "searched_as": "H⁻ on metal", "starting_structures": "45, of which 8 went to another place or bonding and 7 gave electrons to the conduction band", "hydrogen_is": "H on metal", "hydrogen": [{"nearest_O_Å": 2.426, "its_metals": "Ga at 1.57 Å (4 O)", "Bader_charge_e": -0.43}], "from_the_chosen_site_Å": 3.23, "film's_change": {"furthest_move": "In by 0.78 Å", "move_over_0.5_Å": "1 In and 1 O", "bonds_broken": "2 In–O", "bonds_made": "1 In–O and 1 Ga–O"}, "atoms_within_3.5_Å_xyz": "H 0.00 0.00 0.00; Ga 1.57 -0.06 0.02; Ga -0.57 0.40 -2.24; O 1.23 -0.50 -2.03; O -1.64 1.05 1.47; Ga -0.21 0.21 2.42; O 1.51 0.77 1.84; O -1.99 0.95 -1.18; O -0.38 -1.56 2.30; Ga -2.82 0.01 0.35; O 2.19 -1.67 0.80; Ga 0.59 -2.65 1.26; O 0.54 2.05 -2.15; O -2.53 -1.86 0.01; O -1.08 -1.39 -2.65; O 0.08 -3.17 -0.45; O 3.03 0.91 -0.62; Ga -1.43 2.81 0.93", "H's_wavenumbers_cm⁻¹": [1903, 1000, 532], "highest_filled_Kohn–Sham_level_with_over_8%_on_H,_where_near_or_over_the_valence_edge_eV": {"r²SCAN": -1.61, "HSE06": -2.48, "DD-PBE0": -3.63, "HISS": -3.37, "HSE06, relaxed": -2.52}, "formation_energy_eV": {"r²SCAN": 0.95, "HSE06": 0.75, "DD-PBE0": 0.24, "HISS": 0.38, "HSE06, relaxed": 0.72}, "of_which_the_images'_correction_in_r²SCAN_eV": 0.11, "to_add_for_a_free_energy_eV": {"for its H, against 0.05 bar of H₂": {"100 °C": 0.33}}}, {"charge": "−1", "searched_as": "a hydroxyl beside two trapped electrons", "starting_structures": "100, of which 25 gave electrons to the conduction band, 21 went to another place or bonding and 3 trapped their charge elsewhere in the film", "hydrogen_is": "a hydroxyl", "hydrogen": [{"nearest_O_Å": 0.972, "next_O_Å": 2.09, "between_those_O_Å": 2.96, "nearest_O's_metals": "Ga at 1.89 Å (4 O), Ga at 1.91 Å (5 O)", "Bader_charge_e": 0.63}], "trapped_electrons": {"of_the_highest_filled_level": "In with 3 O has 30% (and gains 0.83 e), In with 5 O has 12% (and gains 0.30 e)", "closest_of_those_metals": "In–In at 2.86 Å, against 3.36 in the perfect film"}, "from_the_chosen_site_Å": 2.92, "film's_change": {"furthest_move": "O by 2.82 Å", "move_over_0.5_Å": "9 O, 2 Ga and 2 In", "bonds_broken": "5 In–O and 3 Ga–O", "bonds_made": "3 In–O and 6 Ga–O"}, "atoms_within_3.5_Å_xyz": "H 0.00 0.00 0.00; O -0.35 0.86 0.30; O 0.48 -1.98 0.48; Ga 0.39 1.51 1.93; O 2.05 0.44 1.45; Ga -0.92 2.24 -0.85; Ga 2.02 -1.41 1.38; O -2.54 -0.56 -1.15; O 2.35 0.80 -1.47; Ga 0.61 -2.70 -1.24; Ga -3.16 0.55 0.15; O 1.74 -1.71 -2.31; Ga 3.09 1.38 0.15", "H's_wavenumbers_cm⁻¹": [3606, 1023, 542], "trapped_electrons'_Kohn–Sham_level_eV": {"r²SCAN": -0.87, "HSE06": -1.51, "DD-PBE0": -2.54, "HISS": -2.04, "HSE06, relaxed": -1.59}, "formation_energy_eV": {"r²SCAN": 0.31, "HSE06": 0.06, "DD-PBE0": -0.39, "HISS": -0.07, "HSE06, relaxed": 0.02}, "of_which_the_images'_correction_in_r²SCAN_eV": 0.06, "relaxed_at_+1,_in_r²SCAN_at_the_lower_cutoff": {"over_the_form_given_at_+1_eV": 1.2, "film's_furthest_atom_from_its_first_place_Å": 2.62}}], "level_(+1/−1)_from_the_conduction_edge_eV": {"r²SCAN": 0.63, "HSE06": 0.39, "DD-PBE0": -0.08, "HISS": 0.14, "HSE06, relaxed": 0.36}, "that_level_with_each_form_at_−1_eV": {"searched as H⁻ on metal": {"r²SCAN": 0.95, "HSE06": 0.74, "DD-PBE0": 0.24, "HISS": 0.37, "HSE06, relaxed": 0.7}, "searched as a hydroxyl beside two trapped electrons": {"r²SCAN": 0.63, "HSE06": 0.39, "DD-PBE0": -0.08, "HISS": 0.14, "HSE06, relaxed": 0.36}}, "stable_charge_at_the_conduction_edge,_before_any_hop": {"r²SCAN": "+1", "HSE06": "+1", "DD-PBE0": "−1", "HISS": "+1", "HSE06, relaxed": "+1"}, "those_methods_agree_on_it": false, "notes": ["In the second form at −1, the film doesn't go back once the defect is undone, but in r²SCAN stays 0.75 eV over where it began."], "note_on_the_runs": "A run of rough relaxations has up to four, with the time of all and the steps of the longest.", "run_times": ["rough r²SCAN relaxations of a search, in our DFT code, 30 runs (180 to 181 atoms): 87 to 2,176 s each on 4 vCPUs (AMD EPYC, Intel Xeon).", "relaxations with a learned potential, and not DFT, 2 runs (181 atoms): 8 s each on one shared H100.", "r²SCAN relaxation and single point, in our DFT code, 5 runs (180 to 181 atoms): 12 to 17 s each on one H100.", "single points in HSE06, DD-PBE0, HISS, with the search for lower states, in our DFT code, 4 runs (180 to 181 atoms): 39 to 61 s each on one H100.", "HSE06 relaxation and single point, in our DFT code, 4 runs (180 to 181 atoms): 21 to 25 s each on one H100.", "r²SCAN force constants by finite differences, in our DFT code, 3 runs (181 atoms): 526 to 904 s each on 8 vCPUs (AMD EPYC 9755).", "rough r²SCAN relaxations of a search, in our DFT code, 2 runs (181 atoms): 203 to 678 s each on 8 vCPUs (AMD EPYC 9755).", "the molecule H₂ in each method, in our DFT code (2 atoms): 52 s on one H200.", "rough r²SCAN relaxations of a search, in our DFT code, 28 runs (180 to 181 atoms): 11 to 44 s each on one H100.", "r²SCAN relaxation and single point, in our DFT code (180 atoms): 288 s on 8 vCPUs (Intel Xeon).", "single points in r²SCAN, HSE06, DD-PBE0, HISS, with the search for lower states, in our DFT code (180 atoms): 153 s on one H100.", "single points in HSE06, with the search for lower states, in our DFT code (180 atoms): 43 s on one H100."]}